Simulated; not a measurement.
{"formula": "HfN", "space_group": "Fm-3m", "property": "sound speeds, the Debye temperature, and rough estimates of the thermal conductivity", "method": {"name": "Christoffel's equation for sound, starting from the crystal as relaxed in BEEF-vdW", "program": "VASP 6.6.1", "run_in": "BEEF-vdW", "by_quantity": ["Debye temperature, longitudinal speed of sound, transverse speed of sound: BEEF-vdW, from the elastic constants"], "in_general": "The elastic constants, from strained cells in the ground state's own method, give the speeds and the Debye temperature. Cahill's model gives the conductivity of a glass, and Slack's formula a rough one for the crystal, with no scattering calculated and the anharmonicity guessed from Poisson's ratio. In our test on 51 measured crystals, with r²SCAN's elastic constants, Slack's was typically off by a factor of 2.6, either way. The ground state's own program gives the stresses. Our own scripts fit the elastic constants to them, and apply the published formulas."}, "values": {"longitudinal_sound_speed_of_a_polycrystal_in_km/s": 5.88, "shear_sound_speed_of_a_polycrystal_in_km/s": 3.33, "Debye_mean_of_the_sound_speeds_in_km/s": 3.65, "highest_sound_speed_in_any_direction_in_km/s": 6.54, "lowest_sound_speed_in_any_direction_in_km/s": 2.86, "acoustic_impedance_of_a_polycrystal_in_MRayl": 79.8, "Debye_temperature_from_the_elastic_constants_in_K": 478, "least_lattice_thermal_conductivity_at_300_K_by_Cahill's_model_in_W/(m_K)": 1.15, "lattice_thermal_conductivity_at_300_K_by_Slack's_formula_in_W/(m_K)": null}, "structure": {"cell": {"a": 4.55}, "sites": [["Hf", "4a", 0, 0, 0], ["N", "4b", 0.5, 0.5, 0.5]], "relaxed_in": "BEEF-vdW", "starting_structure": "a measured one from the Crystallography Open Database"}, "notes_on_the_results": {"notes": ["Sound, from the elastic constants by VASP's BEEF-vdW: in a polycrystal 5.88 km/s lengthwise and 3.33 in shear, from a bulk modulus of 269 GPa, a shear modulus of 150 GPa and a density of 13.57 g/cm³. Its acoustic impedance is 79.8 MRayl.", "The three waves' speeds in km/s are 6.54, 2.86 and 2.86 along a. Over all directions they range from 2.86 to 6.54.", "Debye temperature: 478 K, from a mean speed of 3.65 km/s, which is over the single crystal's directions and weights the slowest waves most.", "Cahill's model gives 1.15 W/(m K) at 300 K for the conductivity that its lattice would have as a glass, which is roughly the least that it could have.", "In BEEF-vdW it is a metal, whose electrons carry and scatter heat, so Slack's estimate is left out."]}, "run_times": {"this_calculation": ["The learned potential PET-OMat, finite-difference Hessian to precondition DFT's relaxation, 2 runs (2 atoms): 1 s each on 4 vCPUs (AMD EPYC).", "VASP, BEEF-vdW relaxation in a fixed cell for the elastic constants, 2 runs (2 atoms, 25×25×25 k-mesh, 1 step): 1.7 to 1.8 min each on 16 vCPUs (AMD EPYC).", "Together these used 56 vCPU-minutes."]}}